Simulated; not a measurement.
{"formula": "Ba2RhSb", "space_group": "Amm2", "property": "electric field gradients and quadrupole couplings", "method": {"name": "r²SCAN+rVV10", "program": "dft", "known_error": "In our tests on 74 crystals, 83 quadrupole couplings of various elements lay typically 10% from the measured ones, and within 25% four times in five, though small ones can be far off."}, "notes": ["The gradients are for atoms at rest. Vzz is the tensor's principal value of largest size. A coupling is the size of eQVzz/h, for the isotope's tabulated quadrupole moment Q (Stone, IAEA, INDC(NDS)-0833, 2021). A site's number counts its element's sites in the structure's order.", "Spin–orbit coupling is left out, which can move the gradients at and beside Sb. In our tests it moved some heavy elements' by next to nothing, and Bi's in Bi₂Se₃ by over half."], "caution": "Some of these results are doubtful; see the notes after them.", "structure": {"cell": {"a": 4.823, "b": 5.018, "c": 11.06}, "sites": [["Ba", "2a", 0, 0, 0], ["Ba", "2b", 0.5, 0, 0.294], ["Rh", "2a", 0, 0, 0.6997], ["Sb", "2b", 0.5, 0, 0.6009]], "relaxed_in": "r²SCAN+rVV10", "starting_structure": "a calculated one from the Alexandria database"}, "values": {"sites": {"Ba1": {"Vzz_1e21_V_per_m2": 5.0, "asymmetry": 0.24, "isotope": "137Ba", "quadrupole_coupling_size_MHz": 28.5, "highest_NQR_line_MHz": 14.4}, "Ba2": {"Vzz_1e21_V_per_m2": 11.0, "asymmetry": 0.42, "isotope": "137Ba", "quadrupole_coupling_size_MHz": 62.7, "highest_NQR_line_MHz": 32.2}, "Rh": {"Vzz_1e21_V_per_m2": -14.3, "asymmetry": 0.02}, "Sb": {"Vzz_1e21_V_per_m2": -6.24, "asymmetry": 0.28, "Vzz_axis": "along b", "isotope": "121Sb", "quadrupole_coupling_size_MHz": 82.0, "highest_NQR_line_MHz": 24.2}}}, "ground_state": {"method": "r²SCAN+rVV10", "program": "dft", "energy_above_hull_meV_per_atom": 146, "magnetic_order": "none"}, "notes_on_the_results": {"notes": ["By Löwdin's projections, Sb's p orbital along the axis of Vzz holds 1.30 electrons, and the two across it 1.21 each on average. These counts move charge from anions to cations, so they compare only between sites with like neighbours, and to about 0.03 electron. In our tests an imbalance of under 0.2 electron followed the gradient poorly.", "At Ba1, Ba2 and Rh, a coarser mesh of k-points may change the gradient by up to a quarter, or by 0.04 × 10²¹ V/m² where it is small."]}, "run_times": {"this_property": ["r²SCAN+rVV10 single point with electric field gradients, 2 runs (4 atoms): 30 s (3,024 k-points) and 34 s (7,800 k-points) on 16 vCPUs.", "r²SCAN+rVV10 single point (4 atoms, 1,512 k-points): 23 s on 16 vCPUs (Intel Xeon).", "Together these used 23 vCPU-minutes."]}}